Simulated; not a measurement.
{"formula": "Sc2Se3", "space_group": "Fddd", "property": "spin–orbit splittings at the band edges", "method": {"name": "r²SCAN with spin–orbit coupling", "program": "dft", "known_error": "In our tests on 11 semiconductors with no atom heavier than tellurium, r²SCAN's split-off energies were typically 5% under the measured ones (in Carrier and Wei, arXiv:cond-mat/0403409), while its gaps are usually too narrow, and its spin splittings have had only one test against measurement (Sakano et al., arXiv:1205.3005)."}, "notes": ["The bands, and so the gap, were made self-consistent with spin–orbit coupling, with no atom moved.", "The crystal has an inversion, which with time reversal keeps every level twofold, so no band's spins are split.", "Coordinates of k are in the reciprocal axes of the conventional cell."], "structure": {"origin_choice": 2, "cell": {"a": 7.724, "b": 10.882, "c": 23.079}, "sites": [["Sc", "16g", 0.125, 0.125, 0.042], ["Sc", "16g", 0.125, 0.125, 0.3762], ["Se", "16e", 0.3703, 0.125, 0.125], ["Se", "32h", 0.1199, 0.3722, 0.2066]], "relaxed_in": "r²SCAN", "starting_structure": "a calculated one from the Materials Project"}, "values": {"r²SCAN_gap_without_the_coupling_eV": 0.98, "r²SCAN_gap_with_the_coupling_eV": 0.84, "valence_top_at": "Γ", "conduction_bottom_at": "zone-boundary point k = (0, 1, 0)", "valence_split_off_energy_eV": 0.44, "valence_spin_splitting_meV": 0, "valence_spin_splitting_coefficient_α_eV_Å": 0, "conduction_spin_splitting_meV": 0, "conduction_spin_splitting_coefficient_α_eV_Å": 0}, "measured": ["Measured: band gap 2.13 eV."], "ground_state": {"method": "r²SCAN", "program": "dft", "energy_above_hull_meV_per_atom": 0, "magnetic_order": "none"}, "notes_on_the_results": {"notes": ["Without the coupling, the valence edge at Γ has three levels within 4.6 meV. With it, the second pair of levels there lies 2.9 meV lower than the first, and the third 441 meV lower. That fits one threefold level which the crystal field has split, with a split-off energy of 440 meV, though the levels' orbitals weren't examined.", "Without the coupling, the conduction edge isn't a threefold level that lies clear of the other bands, so it gets no split-off energy.", "The remaining notes are on the crystal's structure and ground state.", "At its size, the gap in r²SCAN is typically 20 to 40% too narrow, by our tests, and can be under half the real one."]}, "run_times": {"this_property": ["r²SCAN+SOC single point with band energies (20 atoms, 32 k-points, with a search for the band edges): 15 min on 16 vCPUs (AMD EPYC)."]}}